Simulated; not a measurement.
{"formula": "Y5Cu2Au3Al15", "space_group": "I4mm", "property": "relaxed structure and formation energy", "method": {"name": "r²SCAN", "program": "our DFT code", "known_error": "On alloys and other crystals with few anions or none in our tests, it missed measured formation enthalpies by 0.05 eV per atom and volumes by 1.5% on average. Its competing phases and elements may have used any of our builds. Put on one zero, their energies agreed within 0.13 meV per atom in nine of ten, but about one magnetic run in fifty ended in another state."}, "notes": ["A learned potential took the relaxation's first steps, and DFT finished it. No distortion of lower symmetry was looked for, except any that an order of spins or orbitals brings, so the crystal may be unstable against one.", "The values with spin–orbit coupling rest on a further run, with no atom moved. All the others leave it out. In our tests on six compounds, our DFT code and VASP differed by 0.01 eV per atom on average in the coupling's effect on the formation energy.", "The hull is built from a list of measured and predicted phases of these elements, in the same method. Most of those were relaxed by a learned potential and then loosely by DFT, which in a few left the potential's cell as it was.", "In our tests the cohesive energies of 22 transition metals missed by 0.4 eV per atom on average, and a compound carries its elements' errors in proportion.", "The states at the Fermi level are averaged over about 0.1 eV.", "A label such as Y1 counts that element's sites, in the structure's order.", "The formation energy is relative to hcp Y (ferromagnetic in r²SCAN, unlike the real metal; the moments lower that metal by about 40 meV per Y atom), fcc Cu, fcc Au and fcc Al.", "Our list of phases has no other structure of this formula, so none was compared."], "structure": {"cell": {"a": 4.159, "c": 54.619}, "sites": [["Y", "2a", 0, 0, 0], ["Y", "2a", 0, 0, 0.1931], ["Y", "2a", 0, 0, 0.3971], ["Y", "2a", 0, 0, 0.597], ["Y", "2a", 0, 0, 0.7948], ["Cu", "2a", 0, 0, 0.0717], ["Cu", "2a", 0, 0, 0.6685], ["Au", "2a", 0, 0, 0.269], ["Au", "2a", 0, 0, 0.4733], ["Au", "2a", 0, 0, 0.8712], ["Al", "2a", 0, 0, 0.1144], ["Al", "2a", 0, 0, 0.3139], ["Al", "2a", 0, 0, 0.5181], ["Al", "2a", 0, 0, 0.7113], ["Al", "2a", 0, 0, 0.9161], ["Al", "4b", 0, 0.5, 0.0487], ["Al", "4b", 0, 0.5, 0.1454], ["Al", "4b", 0, 0.5, 0.242], ["Al", "4b", 0, 0.5, 0.3442], ["Al", "4b", 0, 0.5, 0.4465]], "relaxed_in": "r²SCAN", "before_relaxation": {"source": "a guess, made by putting other elements into another crystal's structure, and relaxing or resizing it with learned potentials", "space_group": "I4mm", "cell": {"a": 4.199, "c": 53.428}, "sites": [["Y", "2a", 0, 0, 0], ["Y", "2a", 0, 0, 0.1938], ["Y", "2a", 0, 0, 0.3979], ["Y", "2a", 0, 0, 0.5972], ["Y", "2a", 0, 0, 0.7958], ["Cu", "2a", 0, 0, 0.0716], ["Cu", "2a", 0, 0, 0.6685], ["Au", "2a", 0, 0, 0.2687], ["Au", "2a", 0, 0, 0.473], ["Au", "2a", 0, 0, 0.8707], ["Al", "2a", 0, 0, 0.1151], ["Al", "2a", 0, 0, 0.3143], ["Al", "2a", 0, 0, 0.5187], ["Al", "2a", 0, 0, 0.7119], ["Al", "2a", 0, 0, 0.9163], ["Al", "4b", 0, 0.5, 0.0491], ["Al", "4b", 0, 0.5, 0.1459], ["Al", "4b", 0, 0.5, 0.2425], ["Al", "4b", 0, 0.5, 0.3446], ["Al", "4b", 0, 0.5, 0.4468]]}}, "values": {"formation_energy_eV_per_atom": -0.584, "energy_above_hull_meV_per_atom": 1, "cohesive_energy_eV_per_atom": 4.29, "band_gap_eV": 0.0, "states_at_fermi_level_per_eV_per_atom": 0.23, "unenhanced_sommerfeld_coefficient_mJ_per_K2_per_mol_of_atoms": 0.55, "density_g_per_cm3": 5.51, "volume_Å3_per_atom": 18.89, "magnetic_order": "none", "formation_energy_with_spin_orbit_eV_per_atom": -0.596, "band_gap_with_spin_orbit_eV": 0.0, "states_at_fermi_level_with_spin_orbit_per_eV_per_atom": 0.24, "dimensions_of_bonding": 3, "is_polar": true, "nearest_neighbours_Å": {"Cu–Al": 2.33, "Au–Al": 2.45, "Y–Al": 3.09}, "neighbours": {"Y1, Y3 and Y5": "12 Al at 3.10 to 3.59 Å and 4 Au at 3.26 to 3.28 Å", "Y2 and Y4": "12 Al at 3.09 to 3.39 Å and 4 Cu at 3.23 to 3.25 Å", "Cu1 and Cu2": "5 Al at 2.33 to 2.43 Å and 4 Y at 3.23 to 3.25 Å", "Au1, Au2 and Au3": "5 Al at 2.45 to 2.55 Å and 4 Y at 3.26 to 3.28 Å", "Al1 and Al4": "1 Cu at 2.33 to 2.34 Å, 4 Al at 2.67 to 2.68 Å and 4 Y at 3.09 to 3.10 Å", "Al2, Al3 and Al5": "1 Au at 2.45 Å, 4 Al at 2.66 to 2.67 Å and 4 Y at 3.10 to 3.12 Å", "Al6 and Al7": "2 Cu at 2.43 Å, 6 Al at 2.67 to 2.94 Å and 4 Y at 3.33 to 3.38 Å [distorted cuboctahedron]", "Al8, Al9 and Al10": "2 Au at 2.54 to 2.55 Å, 6 Al at 2.66 to 2.94 Å and 4 Y at 3.39 to 3.59 Å [distorted cuboctahedron]"}, "lowest_mixture_of_other_formulas": [{"formula": "YAuAl3", "space_group": "I4mm", "share_of_atoms": 0.6, "formation_energy_eV_per_atom": -0.65, "structure_is_by_analogy": true}, {"formula": "YCuAl3", "space_group": "I4mm", "share_of_atoms": 0.4, "formation_energy_eV_per_atom": -0.487, "structure_is_by_analogy": true}], "energy_above_that_mixture_meV_per_atom": 1}, "notes_on_the_results": {"notes": ["The relaxed crystal is itself among the listed phases, one built by analogy with a form of La₅Cu₂Au₃Al₁₅.", "No lower state came from starting with parallel spins."]}, "run_times": {"relaxation_and_ground_state": ["The learned potential PET-MAD, first guess at the structure, which DFT may not use (25 atoms): 15 s on 4 vCPUs (AMD EPYC).", "Our DFT code, r²SCAN single point, 2 runs (25 atoms): 22 s (81 k-points, light settings) and 46 s (49 k-points, spin-polarised) on 4 vCPUs (AMD EPYC).", "Our DFT code, r²SCAN single point, 3 runs (25 atoms): from 12 s (81 k-points, spin-polarised, light settings) to 17 s (225 k-points) on 16 vCPUs (AMD EPYC), summing to 43 s.", "Our DFT code, r²SCAN relaxation (25 atoms, 81 k-points, 6 steps): 17 s on 16 vCPUs (AMD EPYC).", "Our DFT code, r²SCAN single point with band energies (25 atoms, 121 k-points, bands at 71 k-points): 26 s on 16 vCPUs (AMD EPYC).", "Our DFT code, r²SCAN single point with density of states (25 atoms, 49 k-points, 392-point k-mesh for the density of states): 19 s on 16 vCPUs (AMD EPYC).", "Our DFT code, r²SCAN+SOC single point with density of states (25 atoms, 49 k-points, 392-point k-mesh for the density of states): 57 s on 16 vCPUs (AMD EPYC).", "Together these used 49 vCPU-minutes."]}}